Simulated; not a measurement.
{"formula": "Tl3CeNp3S8", "space_group": "R-3m", "property": "magnetic ground state among collinear orders", "method": {"name": "r²SCAN+rVV10", "program": "dft", "known_error": "On compounds of Ce, Yb and the actinides in our tests, it told rightly whether a magnet has a net moment or is an antiferromagnet in 29 of 41, and gave moments to 30 of 43 that have no magnetic order."}, "notes": ["The moments are spins alone, and a site's is that within a sphere whose radius is about 0.4 of its atom's shortest bond.", "A label such as S1 counts that element's sites, in the structure's order.", "The values with spin–orbit coupling rest on a further run, with no atom moved and the spins started along c. All the others leave it out. A small change in Ce's spin doesn't show that the coupling matters little.", "The polarisation is averaged over about 0.1 eV.", "r²SCAN leaves the 4f electron of trivalent Ce at the Fermi level, which can make an insulator a metal. A partly filled 4f shell has several states in r²SCAN, and a calculation can end in one that is up to 0.1 eV per atom above the lowest.", "A partly filled 5f shell has several states in r²SCAN, and a calculation can end in one that is up to 0.1 eV per atom above the lowest, with another gap and another ranking of the magnetic orders.", "The moments on neptunium are the spins alone, without the orbital moment, which opposes the spin and is usually as large or larger. The real moments on neptunium, and their order, may be quite different, or they may vanish.", "r²SCAN+rVV10 can give a metal moments that are too large, or that the real one lacks, and can choose the wrong order.", "The moment on Ce is the spin alone, without the orbital moment, which opposes the spin and is usually larger."], "caution": "Some of these results are doubtful; see the notes after them.", "structure": {"cell": {"a": 8.182, "c": 22.12}, "sites": [["Tl", "9d", 0.5, 0, 0.5], ["Ce", "3a", 0, 0, 0], ["Np", "9e", 0.5, 0, 0], ["S", "6c", 0, 0, 0.2665], ["S", "18h", 0.1655, 0.8345, 0.6]], "relaxed_in": "r²SCAN+rVV10", "starting_structure": "a calculated one from the Alexandria database"}, "values": {"magnetic_order": "ferromagnetic", "kind_of_order_is_decided_in_this_method": false, "net_moment_μB_per_formula_unit": 12.0, "magnetisation_T": 0.33, "site_moments_μB": {"Ce": 0.76, "Np": 3.47, "S1": -0.06, "S2": -0.05}, "spin_polarisation_at_fermi_level_percent": 100, "whole_band_gap_of_the_insulating_spin_eV": 2.43, "with_spin_orbit": {"sizes_of_spin_moments_μB": {"Ce": 0.84, "Np": 3.29}, "net_spin_moment_μB_per_formula_unit": 11.57}, "without_it_on_the_same_k_points": {"sizes_of_spin_moments_μB": {"Ce": 0.77, "Np": 3.46}, "net_spin_moment_μB_per_formula_unit": 12.0}, "list_of_orders": [{"order": "parallel spins", "energy_meV_per_magnetic_atom": 0}, {"order": "spins opposed in none of the Np–Np pairs at 4.09 Å, none of the Ce–Np pairs at 4.09 Å and all at 7.74 Å", "energy_meV_per_magnetic_atom": 0.0}, {"order": "spins opposed in none of the Np–Np pairs at 4.09 Å, all of the Ce–Np pairs at 4.09 Å and none at 7.74 Å", "energy_meV_per_magnetic_atom": 10.8}, {"order": "Ce opposed to Np (spins opposed in none of the Np–Np pairs at 4.09 Å, all of the Ce–Np pairs at 4.09 Å and all at 7.74 Å)", "energy_meV_per_magnetic_atom": 10.9}]}, "ground_state": {"method": "r²SCAN+rVV10", "program": "dft", "energy_above_hull_meV_per_atom": 50}, "notes_on_the_results": {"notes": ["By their coarse meshes of k-points, the list's energies can be several meV off.", "The magnetic order is undecided, since the lowest states are too close to rank with confidence. One of them has opposed spins and no net moment, and the values are for another.", "This is the lowest state found from nine collinear starts. The list's distances and energies, per Ce or Np atom, are from rougher runs with fewer k-points, on the structure relaxed from parallel spins. With the full k-points, and relaxed only where that promised a gain, the best other state lies 0.1 meV per Ce or Np atom higher. The list leaves out further states, from +22 up.", "The ground state's Fermi level lies about 0.3 eV below a gap of about 0.4 eV, with 1 hole between them for every 15 atoms. It is a half-metal, with its gap in the minority spin. r²SCAN puts the filled 5f levels of neptunium too high and the empty ones too low, which can close a gap, and then makes its magnetic order and spin polarisation unreliable.", "Spin–orbit coupling takes the ground state's density of states at the Fermi level from 0.55 to 0.78 per eV per atom. So large a change may come from a sharp peak, and is then unreliable."]}}